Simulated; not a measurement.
{"formula": "La2MgRuO6", "space_group": "R-3", "property": "surface energy and band edges", "of": {"face": "(1 0 -1 4)", "termination": "2 O, with La2MgRuO2 at 1.16 Å beneath it as cut"}, "method": {"name": "r²SCAN on a slab, with HSE06 for the band edges that are marked so", "program": "dft", "known_error": "Magnets with a gap are untested, and on ten faces of other crystals ionisation energies were on average 0.8 eV too low in r²SCAN and 0.4 eV off in HSE06, and up to 1.7 and 1.1 too low."}, "notes": ["The slab was started in the crystal's magnetic order, and no other was tried at the face.", "The moments are sizes, for each element's outermost atoms, however deep those lie. Each is within a sphere whose radius is about 0.4 of its atom's shortest bond, so a change in that bond at the face changes the value by that alone.", "The cut breaks 17.9 La–O (2.76 to 2.79 Å), 4.5 Mg–O (2.04 Å) and 4.5 Ru–O (1.99 Å) bonds per nm², for the two new faces together.", "The slab's atoms weren't shaken in DFT, so any distortion that orders the orbitals at the face may have been missed. In our tests with a U on six faces whose ions have a choice of orbitals, shaking lowered two surface energies, by 12 and 23%.", "The slab is bare and stoichiometric. A learned potential (PET-OMat) chose its cut and starting positions, from which r²SCAN relaxed it, with its middle held. A reconstruction may have been missed.", "The remaining notes are on the crystal's structure and ground state.", "r²SCAN can choose the wrong magnetic order, or give one to a crystal that really has none."], "caution": "The crystal's structure or ground state is in some doubt; see the notes after the results.", "structure": {"cell": {"a": 5.667, "c": 13.215}, "sites": [["La", "6c", 0, 0, 0.2521], ["Mg", "3a", 0, 0, 0], ["Ru", "3b", 0, 0, 0.5], ["O", "18f", 0.0034, 0.4265, 0.2484]], "relaxed_in": "r²SCAN", "starting_structure": "a calculated one, made by putting other elements into a structure from the Materials Project or the Crystallography Open Database and relaxing it with the learned potential PET-OMat", "slab": {"atoms": 60, "thickness_A": 16.4, "surface_cell": {"a": 5.67, "b": 7.89, "gamma": 90.0}}}, "values": {"surface_energy_J_per_m2": 1.31, "ionisation_energy_eV": 4.36, "electron_affinity_eV": 3.93, "ionisation_energy_hse06_eV": 5.36, "electron_affinity_hse06_eV": 3.45, "gap_at_face_eV": 0.43, "tensile_surface_stress_averaged_over_directions_N_per_m": 0.4, "outer_atoms_move_out_from_slab_middle_A": {"O": {"least": -0.26, "greatest": -0.13}}, "moment_within_spheres_of_topmost_atoms_μB": {"Ru": 1.0}, "their_moment_within_spheres_in_the_crystal_μB": {"Ru": 1.15}}, "ground_state": {"method": "r²SCAN", "program": "dft", "energy_above_hull_meV_per_atom": 7, "magnetic_order": "ferromagnetic"}, "notes_on_the_results": {"notes": ["The remaining notes are on the crystal's structure and ground state.", "The crystal lies 7 meV per atom above another structure of this formula, one from our own calculations in space group P2_1/c.", "Without a U, the gap in r²SCAN of a compound with moments on an open d shell can be several times too narrow.", "The ground state leaves out spin–orbit coupling, which is strong on Ru, and can change or remove the moments, and with them the order and any gap."]}, "run_times": {"this_property": ["The learned potential PET-OMat, first guess at the structure, which DFT may not use (10 atoms): 8 s on 4 vCPUs (AMD EPYC).", "The learned potential PET-OMat, screening and relaxations of candidate slabs, 3 runs (at most 96 atoms): from 1.8 min (1 face) to 3.9 min (13 faces) on 16 vCPUs, summing to 7.5 min.", "r²SCAN relaxation in a fixed cell, 14 runs (spin-polarised, cell with vacuum): from 41 s (30 atoms, 16 k-points, 10 steps) to 8.0 min (50 atoms, 49 k-points, 9 steps) on 16 vCPUs, summing to 46 min.", "r²SCAN single point, 24 runs (spin-polarised): from 15 s (10 atoms, 260 k-points) to 13 min (100 atoms, 60 k-points, cell with vacuum) on 16 vCPUs (AMD EPYC), summing to 49 min.", "r²SCAN single point, 2 runs (10 atoms, spin-polarised): 28 s (200 k-points) and 39 s (288 k-points) on 4 vCPUs (AMD EPYC).", "r²SCAN single point with band energies, 4 runs (spin-polarised, cell with vacuum): from 2.7 min (50 atoms, 100 k-points, bands at 14 k-points) to 8.2 min (100 atoms, 15 k-points, bands at 22 k-points) on 16 vCPUs, summing to 22 min.", "r²SCAN single point with band energies, 2 runs (10 atoms, bands at 1 k-point, spin-polarised): 9 s (4×4×4 k-mesh) and 13 s (162 k-points) on 4 vCPUs (AMD EPYC).", "HSE06 single point with band energies (10 atoms, 4×4×4 k-mesh, bands at 2 k-points, spin-polarised): 29 s on 16 vCPUs (AMD EPYC).", "HSE06 single point, 5 runs (spin-polarised, cell with vacuum): from 3.1 min (30 atoms, 16 k-points) to 16 min (60 atoms, 12 k-points) on 16 vCPUs (AMD EPYC), summing to 35 min.", "Together these used 43 vCPU-hours.", "These runs were for 6 cuts of its faces together."]}}